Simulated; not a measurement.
{"formula": "PtRuO4", "space_group": "I4_1md", "property": "altermagnetism and spin splitting", "method": {"name": "r²SCAN", "program": "dft", "known_error": "Its classing of a given order agreed with a second analysis for all 137 antiferromagnets in our tests, and r²SCAN overstated the largest splitting by 40% in the one metal that we set against photoemission (Yang et al., arXiv:2405.12575)."}, "notes": ["These values belong to the calculated collinear order, which may well not be the real one, and another order would have others.", "The remaining notes are on the crystal's structure and ground state.", "The magnetic orders were compared without spin–orbit coupling, which is strong on Ru, and can change which is lowest.", "r²SCAN can choose the wrong magnetic order, or give one to a crystal that really has none."], "caution": "The crystal's structure or ground state is in some doubt; see the notes after the results.", "values": {"is_altermagnet": true, "largest_spin_moment_within_a_sphere_μB": 0.9, "wave_type": "d", "mean_splitting_in_the_top_1_eV_of_filled_states_eV": 0.119, "mean_splitting_in_the_bottom_1_eV_of_empty_states_eV": 0.091, "largest_splitting_in_those_filled_states_eV": 0.775, "is_clearly_below_other_sorts_of_order": null, "best_other_order_less_best_altermagnet_meV_per_magnetic_atom": 16}, "structure": {"cell": {"a": 6.399, "c": 6.276}, "sites": [["Pt", "4a", 0, 0, 0], ["Ru", "4a", 0, 0, 0.4962], ["O", "8b", 0, 0.3058, 0.5008], ["O", "8b", 0, 0.3104, 0.9954]], "relaxed_in": "r²SCAN", "starting_structure": "a calculated one from the Alexandria database"}, "ground_state": {"method": "r²SCAN", "program": "dft", "energy_above_hull_meV_per_atom": 0, "magnetic_order": "antiferromagnetic"}, "notes_on_the_results": {"notes": ["In the calculated order, spins are opposed in all of the Ru–Ru pairs at 3.56 Å. The real crystal's pattern can be another.", "It is an altermagnet, of d-wave type. No translation or inversion takes one spin's atoms to the other's, but a fourfold screw rotation does. So the two spins' bands are split, with a sign that changes across two surfaces through Γ. Of the orders that were searched, the best that isn't an altermagnet lies 16 meV per Ru higher. An order that alternates from cell to cell is no altermagnet. For each of the 3 distinct ways to double the cell, the one that is most like this order was also run, with no atom moved from this order's own relaxed structure. The lowest of those, which alternates across the (101) planes, lies 18 meV per Ru higher. The energy that is given for the best other order counts the lowest of the doubled cells too.", "The splittings leave out spin–orbit coupling, and are between each band and the same band of the other spin at its k-point. A mean splitting is over a mesh of 1,009 k-points that is skewed to keep off the planes where symmetry allows no splitting. The largest splitting found in the top 1 eV of the filled states is 0.78 eV, between −0.84 and −0.06 eV from the valence top, at a point near k = (0.38, 0, 0). Bands are paired in order of energy, which understates a splitting where they cross. Here k is in the reciprocal axes of the conventional cell.", "The remaining notes are on the crystal's structure and ground state.", "Without a U, the gap in r²SCAN of a compound with moments on an open d shell can be several times too narrow."]}, "run_times": {"this_property": ["r²SCAN single point with band energies (12 atoms, 360 k-points, bands at 504 k-points, spin-polarised): 44 s on 16 vCPUs (AMD EPYC).", "r²SCAN single point (12 atoms, 6×6×6 k-mesh, spin-polarised): 23 s on 4 vCPUs (AMD EPYC).", "r²SCAN single point, 3 runs (24 atoms, 108 k-points, spin-polarised): 25 to 28 s each on 16 vCPUs (AMD EPYC), summing to 79 s.", "Together these used 34 vCPU-minutes."]}}